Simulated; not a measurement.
{"formula": "Be2Si2AsP3", "space_group": "C2", "property": "effective masses", "method": {"name": "r²SCAN without spin–orbit coupling or phonons, as the bare bands' conductivity masses, averaged over each edge's carriers at 300 K", "program": "The DFT code and BoltzTraP2 26.3.1", "known_error": "In our tests against HSE06 with spin–orbit coupling, r²SCAN's mean masses were 8% off for the electrons of 12 semiconductors and 13% off for the holes of nine, which were mostly too light."}, "notes": ["A carrier's mass is the harmonic mean over directions.", "The distance to the next band is the least at one k-point, among the states within 0.1 eV of the edge.", "Coordinates of k are in the reciprocal axes of the conventional cell.", "The remaining notes are on the crystal's structure and ground state.", "The gap in r²SCAN is typically 20 to 30% too narrow, by our tests."], "structure": {"cell": {"a": 11.519, "b": 5.168, "c": 5.173, "beta": 116.53}, "sites": [["Be", "4c", 0.128, 0, 0.8702], ["Si", "4c", 0.1268, 0.4868, 0.3824], ["As", "2a", 0, 0.761, 0], ["P", "2b", 0, 0.2283, 0.5], ["P", "4c", 0.25, 0.2424, 0.2379]], "relaxed_in": "r²SCAN", "starting_structure": "a calculated one from the Open Quantum Materials Database"}, "values": {"electron_mass_mₑ": 0.41, "electron_masses_by_direction_mₑ": {"at 10° from the normal to the bc plane": 0.26, "along b": 0.56, "at 10° from c": 0.58}, "electron_density_of_states_mass_mₑ": 0.41, "effective_density_of_conduction_states_at_300_K_per_cm3": 6.7e+18, "conduction_bottom_at": "zone-boundary point k = (1, 0, 0)", "distance_to_the_next_conduction_band_eV": 0.23, "hole_mass_mₑ": 0.41, "hole_masses_by_direction_mₑ": {"at 19° from a": 0.34, "along b": 0.41, "at 19° from the normal to the ab plane": 0.51}, "hole_density_of_states_mass_mₑ": 1.3, "effective_density_of_valence_states_at_300_K_per_cm3": 3.6e+19, "valence_top_at": "Γ", "distance_to_the_next_valence_band_eV": 0.0}, "ground_state": {"method": "r²SCAN", "program": "dft", "energy_above_hull_meV_per_atom": 4, "magnetic_order": "none"}, "run_times": {"this_property": ["r²SCAN single point with band energies (8 atoms, 75 k-points, bands at 102 k-points): 18 s on 4 vCPUs (Intel Xeon).", "r²SCAN single point with band energies, 4 runs (8 atoms, 75 k-points): from 5 s to 12 s (both of those: bands at 320 k-points) on 16 vCPUs, summing to 38 s.", "BoltzTraP2, band interpolation and Boltzmann transport (8 atoms, 7 bands, 619 irreducible k-points): 9 s on 4 vCPUs (AMD EPYC).", "Together these used 12 vCPU-minutes."]}}